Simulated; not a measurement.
{"formula": "Cs2RbHg3F12", "space_group": "C2", "property": "refractive index and optical absorption", "method": {"name": "r²SCAN by independent particles, moved to HSE06's gap, without excitons, local fields, phonons or spin–orbit coupling", "program": "dft", "known_error": "We have no test on magnets, and in our tests on 54 other crystals with direct gaps over 1.2 eV, it missed the refractive index measured below the gap by 3% on average."}, "notes": ["The onsets share the error of HSE06's gap. We have no test on such magnets, and in our tests on 44 magnetic insulators of 3d metals HSE06 missed the measured gap by 0.7 eV on average.", "The remaining notes are on the crystal's structure and ground state.", "The crystal's structure is within 0.1 Å of space group C2/m.", "r²SCAN can choose the wrong magnetic order, or give one to a crystal that really has none."], "caution": "Some of these results are doubtful; see the notes after them.", "structure": {"cell": {"a": 13.65, "b": 8.131, "c": 7.38, "beta": 120.68}, "sites": [["Cs", "4c", 0.1211, 0, 0.3853], ["Rb", "2a", 0, 0.4988, 0], ["Hg", "2b", 0, 0.4976, 0.5], ["Hg", "4c", 0.2498, 0.2495, 0.9994], ["F", "4c", 0.0632, 0.2969, 0.7455], ["F", "4c", 0.0637, 0.6979, 0.7457], ["F", "4c", 0.1407, 0.4967, 0.4776], ["F", "4c", 0.1789, 0.9989, 0.9719], ["F", "4c", 0.2046, 0.3014, 0.2142], ["F", "4c", 0.2047, 0.6977, 0.2147]], "relaxed_in": "r²SCAN", "starting_structure": "a calculated one from the Alexandria database"}, "values": {"refractive_index_at_long_wavelengths": 2.13, "electronic_permittivity": 4.61, "refractive_index_at_589_nm": 1.27, "refractive_index_at_589_nm_by_polarisation": {"along b": 0.84, "at 58° from c": 1.09, "at 27° from a": 1.87}, "birefringence_at_long_wavelengths": 0.611, "birefringence_at_589_nm": 1.033, "abbe_number": null, "onset_of_direct_absorption_at_1_per_μm_eV": 1.3, "onset_above_band_gap_eV": 0.06, "onset_of_direct_absorption_at_10_per_μm_eV": 1.35, "direct_absorption_at_589_nm_per_μm": 16, "efficiency_of_an_ideal_solar_cell_0.5_μm_thick_by_direct_absorption_percent": 31.1}, "ground_state": {"method": "r²SCAN", "program": "dft", "energy_above_hull_meV_per_atom": 23, "magnetic_order": "antiferromagnetic"}, "notes_on_the_results": {"notes": ["Every transition is moved up by 0.97 eV, which makes the least direct gap 1.30 eV, as in HSE06. The band gap in HSE06 is 1.24 eV, and without phonons nothing is absorbed between the two.", "The transition across r²SCAN's least direct gap is forbidden or nearly so: its Kane energy 2|p|²/m is under 0.01 eV. The first transition at that point whose mean Kane energy is 1 eV or more lies 2.98 eV higher. But absorption is strong just above that gap, so the transition across the least direct gap doesn't describe the edge.", "Up to 8 eV, the mean ε₂, smoothed by 0.1 eV, has peaks of 7.7 at 1.6 eV, 4.6 at 4.3 eV and 0.93 at 7.7 eV.", "Light of 589 nm lies above the direct gap, so the index there is the real part of a complex one, which we haven't tested and which can change fast with the wavelength. The mean index doesn't rise from 656 nm to 486, where it is 1.42 and 1.25, so it has no Abbe number.", "The mean indices, the absorption, its onsets and the efficiency are from n and k averaged over the three principal polarisations, whose permittivities are the eigenvalues of the complex tensor. The electronic permittivity is the mean of those eigenvalues in the static limit, and so needn't be the mean index squared. At 589 nm the three polarisations have indices of 0.84, 1.09 and 1.87, and coefficients 4πk/λ of 22, 25 and 1.2 per μm. Where the polarisations differ much, a real film or powder can be far from their mean, depending on its grains' size and orientation. Strong transitions at lower photon energies push at least one polarisation's ε₁ near or below zero there. Local fields and those transitions' lifetimes would move and weaken that resonance, so the values at this wavelength are only rough.", "Sunlight (AM1.5G) offers 37.9 mA/cm² above the band gap of 1.24 eV, of which a film 500 nm thick on a mirror, with no reflection at its front, absorbs 35.7 by direct transitions. With only the radiative loss of a perfect absorber with that gap, a film's efficiency would be 31.1%. That is as uncertain as the absorption near the edge.", "At photon energies where a polarisation has a negative ε₁ and an ε₂ under 0.05, it reflects light and hardly absorbs it, so its k counts as zero in the absorption, the onsets and the efficiency.", "The shift exceeds the gap that it corrects, so the strength of the absorption near the edge is uncertain. Where that absorption is strong, the index is uncertain too, even at long wavelengths. In a magnet one shift for all transitions is crude, and those within an ion's own shell, which colour many such crystals, are missing. If p, d or f levels of Hg form a band edge, spin–orbit coupling mixes them, which can brighten a weak or forbidden transition, though not one that parity forbids.", "The remaining notes are on the crystal's structure and ground state.", "The crystal's relaxation began in space group R-3m with 18 atoms in the primitive cell, and didn't keep that symmetry.", "The ground state's band edges weren't searched for again with spin–orbit coupling, so its gap with that may be too wide.", "In r²SCAN, a gap as narrow as this crystal's is often half the real one, or less."]}, "run_times": {"this_property": ["HSE06 single point with band energies (36 atoms, 12 k-points, bands at 10 k-points, spin-polarised): 2.9 min on 32 vCPUs (Intel Xeon).", "r²SCAN single point with independent-particle optics (36 atoms, 60 k-points, 307 bands, k·p interpolation between the k-points, spin-polarised): 4.5 min on 16 vCPUs (Intel Xeon).", "r²SCAN single point with independent-particle optics (36 atoms, 60 k-points, 1 k-point for the optics, 43 empty bands, spin-polarised): 1.9 min on 16 vCPUs (Intel Xeon).", "Together these used 3.3 vCPU-hours."]}}